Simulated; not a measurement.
{"formula": "Y7GaS5", "space_group": "Cmcm", "property": "relaxed structure and formation energy", "method": {"name": "r²SCAN", "program": "dft", "known_error": "On compounds other than oxides and halides in our tests, it missed measured formation enthalpies by 0.06 eV per atom and volumes by 1.6% on average. Its competing phases and elements may have used any of our builds. Put on one zero, their energies agreed within 0.13 meV per atom in nine of ten, but about one magnetic run in fifty ended in another state."}, "notes": ["A learned potential took the relaxation's first steps, and DFT finished it. No distortion of lower symmetry was looked for, except any that an order of spins or orbitals brings, so the crystal may be unstable against one.", "The hull is built from a list of measured and predicted phases of these elements, in the same method. Most of those were relaxed by a learned potential and then loosely by DFT, which in a few left the potential's cell as it was.", "In our tests the cohesive energies of 22 transition metals missed by 0.4 eV per atom on average, and a compound carries its elements' errors in proportion.", "The states at the Fermi level are averaged over about 0.1 eV.", "A label such as Y1 counts that element's sites, in the structure's order.", "The formation energy is relative to hcp Y (ferromagnetic in r²SCAN, unlike the real metal; the moments lower that metal by about 40 meV per Y atom), α-Ga and orthorhombic S₈.", "Our list of phases has no other structure of this formula, so none was compared."], "values": {"formation_energy_eV_per_atom": -1.887, "energy_above_hull_meV_per_atom": 3, "cohesive_energy_eV_per_atom": 5.46, "band_gap_eV": 0.0, "states_at_fermi_level_per_eV_per_atom": 0.52, "unenhanced_sommerfeld_coefficient_mJ_per_K2_per_mol_of_atoms": 1.23, "density_g_per_cm3": 4.8, "volume_Å3_per_atom": 22.66, "magnetic_order": "none", "dimensions_of_bonding": 3, "is_polar": false, "nearest_neighbours_Å": {"Y–S": 2.71, "Y–Ga": 2.94}, "neighbours": {"Y1": "2 S at 2.72 Å and 2 Ga at 2.94 Å", "Y2": "5 S (2 at 2.74, 2 at 2.77 and 1 at 2.88 Å) and 1 Ga at 3.48 Å [YS₅ square pyramid]", "Y3": "3 S (1 at 2.73 and 2 at 2.76 Å), 2 Ga at 3.04 Å and 1 Y at 3.44 Å", "Y4": "6 S at 2.71 to 2.78 Å [YS₆ octahedron]", "Ga": "8 Y (2 at 2.94, 4 at 3.04 and 2 at 3.48 Å)", "S1": "6 Y (4 at 2.78 and 2 at 2.88 Å)", "S2 and S3": "6 Y at 2.71 to 2.77 Å"}, "shortest_distances_of_other_pairs_Å": {"Ga–Ga": 3.9}, "lowest_mixture_of_other_formulas": [{"formula": "Y6GaS4", "space_group": "Cmcm", "share_of_atoms": 0.677, "formation_energy_eV_per_atom": -1.821, "structure_is_from": "Alexandria"}, {"formula": "Y6S5", "space_group": "C2/m", "share_of_atoms": 0.169, "formation_energy_eV_per_atom": -2.068, "structure_is_from": "Alexandria"}, {"formula": "Y5GaS4", "space_group": "I4/m", "share_of_atoms": 0.154, "formation_energy_eV_per_atom": -1.998, "structure_is_from": "Alexandria"}], "energy_above_that_mixture_meV_per_atom": 3}, "structure": {"cell": {"a": 3.9, "b": 12.955, "c": 23.322}, "sites": [["Y", "4c", 0, 0.4738, 0.25], ["Y", "8f", 0, 0.0933, 0.612], ["Y", "8f", 0, 0.1826, 0.1763], ["Y", "8f", 0, 0.3619, 0.5361], ["Ga", "4c", 0, 0.8042, 0.25], ["S", "4a", 0, 0, 0], ["S", "8f", 0, 0.274, 0.0709], ["S", "8f", 0, 0.4534, 0.6405]], "relaxed_in": "r²SCAN", "before_relaxation": {"source": "a guess, made by putting other elements into another crystal's structure, and relaxing or resizing it with learned potentials", "space_group": "Cmcm", "cell": {"a": 3.922, "b": 12.962, "c": 23.301}, "sites": [["Y", "4c", 0, 0.4758, 0.25], ["Y", "8f", 0, 0.0948, 0.6147], ["Y", "8f", 0, 0.18, 0.1764], ["Y", "8f", 0, 0.3621, 0.5351], ["Ga", "4c", 0, 0.8013, 0.25], ["S", "4a", 0, 0, 0], ["S", "8f", 0, 0.2742, 0.0714], ["S", "8f", 0, 0.454, 0.6396]]}}, "notes_on_the_results": {"notes": ["Through its 2 to 6 S, each Y shares edges with 0 to 12 Y, and corners with 6 to 10 Y (Y–S–Y 86 to 180°). That count leaves out Ga.", "The relaxed crystal is itself among the listed phases, one built by analogy with a form of Sm₇GaS₅.", "No lower state came from starting with parallel or opposed spins. The first, coarse run had moments, which died in the relaxation."]}, "run_times": {"relaxation_and_ground_state": ["The learned potential PET-MAD, first guess at the structure, which DFT may not use (26 atoms): 21 s on 4 vCPUs (AMD EPYC).", "r²SCAN single point, 2 runs (26 atoms): 25 s (54 k-points, light settings) and 37 s (20 k-points, spin-polarised) on 4 vCPUs (AMD EPYC).", "r²SCAN single point, 14 runs: from 12 s (26 atoms, 80 k-points, light settings) to 84 s (52 atoms, 40 k-points, spin-polarised, light settings) on 16 vCPUs (AMD EPYC), summing to 7.1 min.", "r²SCAN relaxation, 2 runs (26 atoms, 80 k-points, spin-polarised, 5 steps): 68 to 76 s each on 16 vCPUs (AMD EPYC).", "r²SCAN single point with band energies (26 atoms, 80 k-points, bands at 90 k-points): 35 s on 16 vCPUs (AMD EPYC).", "Together these used 2.8 vCPU-hours."]}}